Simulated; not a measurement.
{"formula": "Sr6Cu3N5", "space_group": "P4_2mc", "property": "relaxed structure and formation energy", "method": {"name": "r²SCAN", "program": "dft", "known_error": "On compounds other than oxides and halides in our tests, it missed measured formation enthalpies by 0.06 eV per atom and volumes by 1.6% on average. Its competing phases and elements may have used one too. Put on one zero, their energies agreed within 0.13 meV per atom in nine of ten, but about one magnetic run in fifty ended in another state."}, "notes": ["A learned potential took the relaxation's first steps, and DFT finished it. No distortion of lower symmetry was looked for, except any that an order of spins or orbitals brings, so the crystal may be unstable against one.", "The hull is built from a list of measured and predicted phases of these elements, in the same method. Most of those were relaxed by a learned potential and then loosely by DFT, which in a few left the potential's cell as it was.", "In our tests the cohesive energies of 22 transition metals missed by 0.4 eV per atom on average, and a compound carries its elements' errors in proportion.", "A label such as Sr1 counts that element's sites, in the structure's order.", "The formation energy is relative to fcc Sr (ferromagnetic in r²SCAN, unlike the real metal; the moments lower that metal by about 8 meV per Sr atom), fcc Cu and N₂ molecules.", "Our list of phases has no other structure of this formula, so none was compared."], "values": {"formation_energy_eV_per_atom": -0.617, "energy_above_hull_meV_per_atom": 0, "cohesive_energy_eV_per_atom": 3.93, "band_gap_eV": 0.72, "gap_is_direct": false, "least_direct_gap_eV": 0.85, "density_g_per_cm3": 4.79, "volume_Å3_per_atom": 19.49, "magnetic_order": "none", "dimensions_of_bonding": 3, "is_polar": true, "nearest_neighbours_Å": {"Cu–N": 1.83, "Sr–N": 2.5}, "neighbours": {"Sr1": "4 N (2 at 2.58 and 2 at 2.70 Å) [SrN₄ tetrahedron, angles 89 to 119°]", "Sr2": "5 N (2 at 2.50 and 3 at 2.89 Å, the nearest two 166° apart) [distorted SrN₅ trigonal bipyramid]", "Sr3": "4 N at 2.62 to 2.91 Å [SrN₄, with angles of 81 to 126°]", "Cu1": "2 N at 1.83 Å (175° apart)", "Cu2": "2 N at 1.85 and 1.88 Å (179° apart) and 1 Cu at 2.42 Å", "N1": "2 Cu at 1.88 Å (80° apart) and 5 Sr (1 at 2.89 and 4 at 2.91 Å)", "N2 and N3": "1 Cu at 1.83 to 1.85 Å and 5 Sr at 2.50 to 2.89 Å"}, "shortest_distances_of_other_pairs_Å": {"Sr–Cu": 3.11, "Sr–Sr": 3.38}, "lowest_mixture_of_other_formulas": [{"formula": "Sr5Cu2N4", "space_group": "P4/ncc", "share_of_atoms": 0.786, "formation_energy_eV_per_atom": -0.618, "structure_is_by_analogy": true}, {"formula": "SrCuN", "space_group": "Pnma", "share_of_atoms": 0.214, "formation_energy_eV_per_atom": -0.55, "structure_is_from": "the Materials Project"}], "energy_above_that_mixture_meV_per_atom": -14}, "measured": ["Measured at an unlisted temperature: a = 8.657 Å and c = 7.334 Å (DiSalvo et al., Journal of Alloys and Compounds, 1997; COD 1005039). The relaxed volume is 0.7% smaller. In the measured cell, the relaxed fractional coordinates put every atom within 0.07 Å of its measured place.", "Measured: volume 19.63 Å³/atom (diffraction)."], "structure": {"cell": {"a": 8.632, "c": 7.325}, "sites": [["Sr", "2a", 0, 0, 0], ["Sr", "2c", 0, 0.5, 0.0213], ["Sr", "8f", 0.2662, 0.3039, 0.7071], ["Cu", "2b", 0.5, 0.5, 0.4689], ["Cu", "4d", 0.3597, 0, 0.9291], ["N", "2c", 0, 0.5, 0.6262], ["N", "4d", 0.2202, 0, 0.7373], ["N", "4e", 0.2877, 0.5, 0.9804]], "relaxed_in": "r²SCAN", "before_relaxation": {"source": "a measured one from the Crystallography Open Database", "space_group": "P4_2mc", "cell": {"a": 8.657, "c": 7.334}, "sites": [["Sr", "2a", 0, 0, 0], ["Sr", "2c", 0, 0.5, 0.0209], ["Sr", "8f", 0.2664, 0.3033, 0.7098], ["Cu", "2b", 0.5, 0.5, 0.4742], ["Cu", "4d", 0.3586, 0, 0.9358], ["N", "2c", 0, 0.5, 0.6394], ["N", "4d", 0.2178, 0, 0.744], ["N", "4e", 0.285, 0.5, 0.9862]]}}, "notes_on_the_results": {"notes": ["Through its 4 N, Sr1 shares edges with 2 Sr, and corners with 12 Sr (Sr–N–Sr 93 to 168°). Through its 5 N, Sr2 shares edges with 8 Sr, and corners with 4 Sr (Sr–N–Sr 104 to 168°). Through its 4 N, Sr3 shares edges with 3 Sr, and corners with 10 Sr (Sr–N–Sr 89 to 170°). That count leaves out Cu.", "The relaxed crystal is itself among the listed phases, one from the Materials Project, and the Materials Project or the COD lists a sample in its space group.", "No moments survive from a start with parallel spins.", "The band gap is indirect, from M to Γ. The least direct gap lies at Γ.", "At its size, the gap in r²SCAN is typically 20 to 40% too narrow, by our tests, and can be under half the real one."]}, "run_times": {"relaxation_and_ground_state": ["The learned potential PET-MAD, first guess at the structure, which DFT may not use (28 atoms): 10 s on 4 vCPUs (AMD EPYC).", "r²SCAN single point, 2 runs (28 atoms): 36 s (16 k-points, spin-polarised) and 54 s (72 k-points) on 4 vCPUs (AMD EPYC).", "r²SCAN single point (28 atoms, 128 k-points): 25 s on 16 vCPUs (AMD EPYC).", "r²SCAN relaxation (28 atoms, 36 k-points, 5 steps): 13 s on 16 vCPUs (AMD EPYC).", "r²SCAN single point with band energies, 3 runs (28 atoms, 54 k-points): from 15 s (bands at 9 k-points) to 29 s (bands at 48 k-points) on 16 vCPUs (AMD EPYC), summing to 67 s.", "Together these used 35 vCPU-minutes."]}}